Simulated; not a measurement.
{"material": "amorphous SiO₂/largely crystalline HfO₂ with an oxide layer of 75% Mo and 25% V", "family": "dipole layers between amorphous silica and largely crystalline hafnia", "design": {"dopant": "V", "codopant": "Mo", "share": 75}, "added_cations_1e14_per_cm2": {"Mo": 5.44, "V": 1.81}, "method": "Learned potentials made this structure. NEP89 quenched the two films, and PET-MAD relaxed them, and then, with every mass set to 25 u, melted the middle of the stack at 5000 K, held it at 3200 K for 4.5 ps, cooled it to 1400 K in 9 ps and then to 100 K, and relaxed it. r²SCAN at 500 eV (PAW, Γ point, dipole correction) then relaxed it for up to 12 steps, towards 0.12 eV/Å. Atoms tagged 0 stayed where the potentials put them, and those tagged 2 moved as one body. The undoped stacks' and crystalline oxides' values were calculated beforehand in the DFT code, with the same PAW files. A threshold shift is the vacuum step of a blank, which is the same stack with a layer of HfO₂, less this stack's.", "check_against_measurements": "This method missed its check: for six elements, differences between mean shifts were 0.32 V off, where 0.25 was allowed and predicting no change gives 0.44. That supports a large change's direction, and not its size. The other quantities are unchecked. No measured shift was compared for Mo. No measured shift was compared for V.", "limits": "There is no silicon channel, gate metal or fixed charge, and the layer was put at the interface by hand. The potentials have no explicit long-range electrostatics. PET-MAD's energies favour large dipoles more than r²SCAN's do, so it probably exaggerates differences between layers. The slab's free faces can set its gap. The melt's height is fixed by an assumed volume for each oxide, which the added thickness mostly repeats.", "note": "This is one small glass. Its step scatters from glass to glass by 0.6 to 1.2 V, depending on the layer, so only the mean of many is a prediction. A state's shares are as the DFT code divides it among the atoms, and another division would give other shares.", "zero_of_the_shifts": "The blank only adds HfO₂ to HfO₂, which should shift nothing, yet its vacuum step lies 0.26 ± 0.05 V from that of the stack with no layer, for an unknown cause. So the zero of these shifts is unsure by about that much, and those from the blank were mostly more negative than the measured ones. This layer's mean shift is negative from the blank and positive from the stack with no layer, so the calculation doesn't show which way it moves a threshold.", "threshold_shift_of_all_cells_V": {"mean": -0.216, "standard_error": 0.086, "cells": 121, "mean_from_the_stack_with_no_layer": 0.033}, "r2SCAN": {"vacuum_step_hafnia_less_silica_eV": -1.883, "slab_gap_eV": 2.13, "highest_filled_state_shares": {"O": 0.95, "Si": 0.0, "Hf": 0.04, "Mo": 0.0, "V": 0.0}, "lowest_empty_state_shares": {"O": 0.28, "Si": 0.0, "Hf": 0.02, "Mo": 0.03, "V": 0.68}, "threshold_shift_V": 0.187, "largest_force_left_eV_per_angstrom": 0.361, "dopants": {"Mo": {"effective_coordination_number": 3.98, "oxygen_bond_angstrom": 1.802, "share_of_its_oxygens_on_Si": 0.08, "share_of_its_oxygens_on_Hf": 0.56}, "V": {"effective_coordination_number": 3.87, "oxygen_bond_angstrom": 1.708, "share_of_its_oxygens_on_Si": 0.0, "share_of_its_oxygens_on_Hf": 0.57}}, "Si_O_Si_bridges": 47, "oxygens_on_one_Si": 2, "O_O_bonds": 0}, "structure_from_the_learned_potentials": {"cell_angstrom": [10.5, 10.5, 31.0], "elements": "O O O O O Si Si O O O O O O O Si O O Si O O O Si Si Si Si O O Si O O O Si O Si O O O O O O O Si O O O Si O Si O O Si Si O O Si O Si O O Si Si O O O Si O Si O O Si O Si O O O O Hf Hf O Hf Hf O O O O O O O O Hf O O Hf Hf O Hf O Hf Hf O O O Hf O Hf Hf O Hf O Hf O O O O Hf O Hf Hf O Hf O Hf O Hf O O O O O O O O O O O O O O O Hf Hf Hf O O O O O O O O O Mo V O O O O O Mo O O Mo V O O Mo O O O O O O Mo Mo O", "tags": "0001000011000001111000010111010011111001001001101011111011010011100111102112122122111112222121222111112112221121221212221112111222121122212121121111111111111111111111111111111", "positions_angstrom": [[8.595, 2.858, 5.377], [7.49, 2.323, 7.687], [4.572, 2.184, 7.971], [5.228, 6.357, 11.718], [8.938, 7.068, 8.628], [7.246, 3.088, 6.278], [4.482, 1.883, 6.382], [7.182, 4.684, 6.56], [7.239, 3.334, 11.87], [3.937, 0.268, 9.947], [0.291, 10.341, 8.041], [3.583, 8.041, 5.925], [9.866, 8.601, 6.335], [5.073, 6.066, 6.489], [10.054, 2.414, 5.979], [8.462, 4.184, 14.624], [2.659, 6.735, 11.972], [4.447, 1.747, 9.547], [3.376, 2.639, 10.38], [5.875, 2.416, 5.698], [7.478, 7.368, 6.527], [3.532, 6.531, 6.529], [8.811, 2.454, 8.609], [5.736, 7.82, 11.208], [6.568, 6.095, 7.064], [8.645, 3.704, 9.54], [0.113, 0.411, 12.124], [3.35, 2.814, 12.008], [2.935, 6.519, 8.05], [3.55, 5.121, 10.018], [10.207, 0.818, 5.641], [3.209, 9.513, 6.512], [3.566, 4.349, 12.468], [10.028, 9.396, 11.874], [2.125, 8.729, 10.351], [9.899, 3.161, 11.743], [9.031, 1.154, 9.541], [2.65, 5.409, 5.715], [6.499, 6.269, 8.684], [5.924, 1.89, 10.211], [4.184, 0.282, 6.137], [2.167, 3.931, 6.256], [1.2, 6.154, 9.9], [8.343, 9.506, 8.154], [10.048, 2.59, 7.589], [7.814, 6.555, 9.705], [4.747, 2.109, 12.531], [9.527, 10.202, 9.051], [8.365, 5.57, 10.924], [0.786, 3.398, 5.553], [3.774, 5.646, 11.548], [0.275, 1.989, 12.554], [9.8, 9.28, 10.287], [4.684, 8.301, 10.087], [1.516, 7.376, 11.028], [2.064, 4.099, 7.891], [3.474, 9.263, 9.66], [6.546, 5.358, 17.636], [1.741, 9.798, 5.917], [8.564, 3.94, 11.137], [8.673, 8.107, 7.359], [3.147, 9.31, 8.115], [0.402, 8.014, 12.056], [5.909, 8.9, 12.397], [7.143, 9.785, 12.962], [3.262, 2.797, 5.852], [2.335, 5.307, 8.961], [7.214, 7.773, 10.573], [7.024, 0.808, 12.448], [6.222, 2.054, 11.809], [8.621, 9.244, 12.644], [0.245, 10.005, 6.451], [3.922, 2.705, 25.556], [4.976, 2.726, 21.952], [10.411, 3.916, 19.714], [1.48, 2.704, 25.617], [8.847, 0.864, 21.505], [2.629, 4.454, 25.191], [9.129, 7.953, 23.603], [8.744, 7.663, 21.388], [0.041, 6.203, 24.093], [9.17, 9.708, 25.553], [9.347, 4.569, 17.141], [4.863, 6.257, 22.037], [5.477, 2.764, 18.263], [5.242, 4.534, 20.139], [10.049, 1.099, 19.808], [9.169, 2.708, 25.555], [6.728, 2.706, 25.61], [2.628, 0.953, 25.19], [6.409, 0.956, 23.792], [9.829, 8.444, 19.926], [7.875, 4.455, 25.184], [6.768, 5.802, 19.644], [1.48, 9.702, 25.616], [0.043, 2.705, 24.087], [9.132, 0.962, 23.599], [0.768, 9.722, 20.061], [3.54, 0.859, 21.549], [7.759, 9.666, 21.599], [2.647, 6.304, 20.871], [10.246, 1.935, 16.756], [2.628, 7.952, 25.193], [7.795, 2.599, 21.739], [3.81, 4.526, 21.511], [5.291, 6.206, 24.083], [6.405, 4.456, 23.793], [7.876, 7.954, 25.185], [7.462, 0.928, 19.67], [6.223, 2.62, 20.301], [3.881, 0.956, 23.605], [1.289, 5.464, 18.094], [6.729, 6.206, 25.608], [3.922, 9.708, 25.562], [6.217, 9.674, 20.207], [3.88, 7.96, 23.606], [3.702, 7.936, 21.584], [7.878, 0.956, 25.182], [1.157, 0.954, 23.801], [0.044, 9.703, 24.086], [10.13, 6.152, 21.943], [9.016, 4.404, 21.356], [7.623, 7.948, 16.52], [5.291, 2.705, 24.084], [4.645, 8.713, 16.084], [1.942, 7.951, 19.006], [10.46, 2.752, 21.869], [1.155, 4.456, 23.805], [1.482, 6.203, 25.623], [3.924, 6.206, 25.559], [10.409, 9.978, 21.918], [6.73, 9.706, 25.611], [10.441, 10.135, 17.765], [7.097, 7.81, 19.989], [9.126, 4.461, 23.6], [3.878, 4.459, 23.603], [9.17, 6.205, 25.564], [8.959, 6.03, 19.458], [1.157, 7.95, 23.804], [8.854, 1.198, 18.073], [5.29, 9.706, 24.087], [3.868, 8.649, 17.984], [2.488, 4.129, 19.888], [6.407, 7.956, 23.794], [6.935, 9.688, 14.57], [5.703, 9.611, 18.13], [10.206, 2.072, 14.071], [2.485, 2.793, 21.852], [5.454, 3.702, 15.591], [2.438, 9.496, 21.341], [2.571, 10.188, 17.96], [9.792, 3.404, 15.336], [2.422, 6.303, 19.06], [1.88, 2.309, 12.493], [4.995, 9.655, 21.981], [7.684, 3.938, 19.692], [9.815, 8.932, 15.186], [2.169, 1.201, 15.69], [1.457, 1.014, 17.19], [1.942, 1.08, 20.249], [7.967, 10.258, 17.071], [1.273, 2.828, 20.348], [10.014, 5.616, 18.174], [5.484, 0.851, 16.057], [1.79, 2.411, 18.209], [6.107, 9.812, 16.216], [4.925, 0.901, 20.159], [4.568, 8.342, 19.848], [7.598, 5.863, 21.565], [10.105, 7.182, 17.328], [0.605, 4.434, 15.131], [7.837, 2.553, 16.871], [9.201, 8.664, 16.72], [6.35, 3.652, 17.009], [3.791, 6.491, 18.115]]}, "structure_after_r2SCAN": {"cell_angstrom": [10.5, 10.5, 31.0], "elements": "O O O O O Si Si O O O O O O O Si O O Si O O O Si Si Si Si O O Si O O O Si O Si O O O O O O O Si O O O Si O Si O O Si Si O O Si O Si O O Si Si O O O Si O Si O O Si O Si O O O O Hf Hf O Hf Hf O O O O O O O O Hf O O Hf Hf O Hf O Hf Hf O O O Hf O Hf Hf O Hf O Hf O O O O Hf O Hf Hf O Hf O Hf O Hf O O O O O O O O O O O O O O O Hf Hf Hf O O O O O O O O O Mo V O O O O O Mo O O Mo V O O Mo O O O O O O Mo Mo O", "tags": "0001000011000001111000010111010011111001001001101011111011010011100111102112122122111112222121222111112112221121221212221112111222121122212121121111111111111111111111111111111", "positions_angstrom": [[8.595, 2.858, 5.377], [7.49, 2.323, 7.687], [4.572, 2.184, 7.971], [5.237, 6.374, 11.725], [8.938, 7.068, 8.628], [7.246, 3.088, 6.278], [4.482, 1.883, 6.382], [7.182, 4.684, 6.56], [7.252, 3.34, 11.879], [3.916, 0.295, 9.95], [0.291, 10.341, 8.041], [3.583, 8.041, 5.925], [9.866, 8.601, 6.335], [5.073, 6.066, 6.489], [10.054, 2.414, 5.979], [8.9, 4.459, 14.807], [2.66, 6.718, 11.982], [4.444, 1.761, 9.537], [3.388, 2.663, 10.381], [5.875, 2.416, 5.698], [7.478, 7.368, 6.527], [3.532, 6.531, 6.529], [8.811, 2.454, 8.609], [5.761, 7.842, 11.256], [6.568, 6.095, 7.064], [8.697, 3.688, 9.569], [0.093, 0.444, 12.2], [3.382, 2.812, 12.007], [2.935, 6.519, 8.05], [3.555, 5.134, 10.021], [10.207, 0.818, 5.641], [3.209, 9.513, 6.512], [3.613, 4.344, 12.47], [10.055, 9.416, 11.898], [2.147, 8.721, 10.353], [9.901, 3.181, 11.831], [9.017, 1.149, 9.535], [2.65, 5.409, 5.715], [6.499, 6.269, 8.684], [5.928, 1.928, 10.178], [4.184, 0.282, 6.137], [2.167, 3.931, 6.256], [1.202, 6.154, 9.907], [8.343, 9.506, 8.154], [10.048, 2.59, 7.589], [7.808, 6.562, 9.706], [4.782, 2.094, 12.516], [9.527, 10.202, 9.051], [8.363, 5.572, 10.923], [0.786, 3.398, 5.553], [3.792, 5.649, 11.55], [0.306, 2.016, 12.623], [9.828, 9.316, 10.31], [4.714, 8.371, 10.152], [1.531, 7.377, 11.032], [2.064, 4.099, 7.891], [3.485, 9.282, 9.661], [7.194, 5.709, 17.863], [1.741, 9.798, 5.917], [8.583, 3.948, 11.157], [8.673, 8.107, 7.359], [3.147, 9.31, 8.115], [0.437, 8.039, 12.072], [5.97, 8.86, 12.507], [7.194, 9.817, 12.966], [3.262, 2.797, 5.852], [2.335, 5.307, 8.961], [7.221, 7.786, 10.579], [7.065, 0.778, 12.306], [6.245, 2.058, 11.767], [8.654, 9.215, 12.675], [0.245, 10.005, 6.451], [4.665, 3.057, 25.869], [5.735, 3.099, 22.24], [11.143, 4.168, 20.095], [2.224, 3.056, 25.929], [9.635, 1.248, 21.774], [3.373, 4.806, 25.504], [9.873, 8.306, 23.915], [9.497, 8.075, 21.716], [0.785, 6.555, 24.405], [9.914, 10.061, 25.865], [10.213, 5.072, 17.022], [5.633, 6.619, 22.343], [6.223, 3.132, 18.553], [6.031, 4.915, 20.426], [10.777, 1.246, 20.002], [9.913, 3.06, 25.867], [7.472, 3.058, 25.922], [3.372, 1.306, 25.502], [7.153, 1.308, 24.104], [10.668, 8.699, 20.281], [8.619, 4.807, 25.496], [7.562, 6.184, 19.847], [2.224, 10.054, 25.928], [0.786, 3.058, 24.399], [9.876, 1.314, 23.911], [1.554, 10.056, 20.474], [4.309, 1.244, 21.859], [8.522, 10.072, 21.85], [3.41, 6.711, 21.182], [10.971, 2.421, 16.966], [3.372, 8.304, 25.505], [8.535, 2.945, 22.028], [4.59, 4.901, 21.794], [6.034, 6.558, 24.395], [7.149, 4.808, 24.105], [8.62, 8.307, 25.497], [8.211, 1.328, 19.889], [6.994, 3.008, 20.573], [4.625, 1.308, 23.917], [1.829, 5.958, 18.498], [7.473, 6.558, 25.92], [4.666, 10.06, 25.874], [6.975, 10.052, 20.445], [4.624, 8.312, 23.918], [4.509, 8.321, 21.898], [8.622, 1.308, 25.494], [1.901, 1.307, 24.113], [0.788, 10.055, 24.398], [10.881, 6.484, 22.23], [9.79, 4.719, 21.697], [8.326, 8.546, 16.426], [6.035, 3.058, 24.396], [5.211, 9.13, 16.378], [2.657, 8.403, 19.385], [11.202, 3.0, 22.191], [1.899, 4.808, 24.118], [2.226, 6.555, 25.935], [4.668, 6.558, 25.871], [11.139, 10.303, 22.259], [7.473, 10.058, 25.923], [11.036, 10.566, 17.662], [7.853, 8.195, 20.282], [9.87, 4.814, 23.912], [4.622, 4.812, 23.915], [9.914, 6.557, 25.876], [9.572, 6.525, 19.183], [1.901, 8.302, 24.116], [9.549, 1.579, 18.253], [6.034, 10.059, 24.399], [4.547, 9.077, 18.281], [3.246, 4.556, 20.159], [7.15, 8.309, 24.106], [7.093, 9.979, 14.587], [6.443, 9.925, 18.353], [10.364, 2.154, 14.195], [3.246, 3.195, 22.132], [6.007, 4.027, 15.901], [3.207, 9.86, 21.738], [3.167, 10.59, 18.206], [10.273, 3.638, 15.376], [3.071, 6.738, 19.404], [1.914, 2.31, 12.501], [5.782, 10.016, 22.28], [8.496, 4.347, 19.998], [10.402, 9.643, 14.973], [2.942, 1.699, 15.98], [2.135, 1.466, 17.418], [2.692, 1.429, 20.591], [8.621, 10.768, 17.11], [2.073, 3.22, 20.604], [10.686, 6.306, 17.966], [6.225, 1.242, 16.339], [2.495, 2.774, 18.558], [6.741, 10.156, 16.385], [5.68, 1.278, 20.456], [5.294, 8.774, 20.136], [8.442, 6.253, 21.731], [10.902, 7.803, 17.043], [1.097, 4.508, 14.826], [8.584, 3.011, 17.121], [9.925, 9.295, 16.534], [7.013, 4.011, 17.244], [4.412, 6.921, 18.415]]}, "run_times": ["melt and quench of 2 cells with the learned potential PET-MAD, 64 runs (175 atoms): 3,344 to 6,126 s each on 4 vCPUs (AMD EPYC, Intel Xeon).", "r²SCAN relaxation, 128 runs (175 atoms): 108 to 1,922 s each on 16 vCPUs (AMD EPYC, Intel Xeon).", "HSE06 single point, 3 runs (175 atoms): 608 to 1,364 s each on 16 vCPUs (AMD EPYC, Intel Xeon)."]}